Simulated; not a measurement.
{"formula": "Y2O3", "space_group": "C2/m", "property": "point defect", "of": {"defect": "La on Y's site", "site": ["Y", "4i", 0.1353, 0, 0.4875]}, "method": {"name": "HSE06 supercell at one k-point, with the atoms held where r²SCAN left them after a search in PBEsol, and corrected for its size", "program": "VASP 6.6.1, with our DFT code for the band gap and the permittivities, and pydefect 0.10.1 for the correction", "known_error": "This sort of defect wasn't checked systematically, but donors' levels deeper than 0.1 eV were 0.3 eV from measured ones on average, and anion vacancies' 0.5 eV; it binds localised holes less deeply than our study in r²SCAN, by up to 2 eV in the widest gaps."}, "notes": ["An electron that might trap itself beside it wasn't sought.", "The remaining notes are on the crystal's structure and ground state.", "A real form can lie above another if it is made at high pressure or temperature. DFT can also misrank two forms, as r²SCAN puts rutile above anatase, and hcp Co above bcc.", "The gap in r²SCAN is typically 20 to 30% too narrow, by our tests."], "caution": "Some of these results are doubtful; see the notes after them.", "values": {"stable_charges": null, "transition_levels": null}, "structure": {"cell": {"a": 13.947, "b": 3.489, "c": 8.613, "beta": 100.2}, "sites": [["Y", "4i", 0.1353, 0, 0.4875], ["Y", "4i", 0.1906, 0, 0.137], ["Y", "4i", 0.4671, 0, 0.1866], ["O", "2a", 0, 0, 0], ["O", "4i", 0.0291, 0, 0.6569], ["O", "4i", 0.2934, 0, 0.3767], ["O", "4i", 0.3254, 0, 0.0302], ["O", "4i", 0.3724, 0, 0.7177]], "relaxed_in": "r²SCAN", "starting_structure": "a calculated one from the Materials Project"}, "ground_state": {"method": "r²SCAN", "program": "our DFT code", "energy_above_hull_meV_per_atom": 34, "magnetic_order": "none"}, "notes_on_the_results": {"notes": ["Charges from +2 to −2 were calculated, in a supercell of 75 atoms whose images lie 10.2 Å apart. There, at one mean-value k-point, away from Γ, VASP relaxed 18 defect structures with PBEsol, and then, with r²SCAN, the best at each charge that the defect held. A relaxation stops, often at its first step in the second functional, once it is predicted to gain under 4 meV more in the first or 8 meV in the second, and that gain is counted. One that runs out of steps may have up to 50 meV left. The size correction (after Kumagai and Oba) uses a static permittivity of 17 to 26 by axis. Of three sites it is on the one that is lowest at a charge of 0, by 0.14 and 0.27 eV in PBEsol. Its other charges were started only there, and on another site its levels may differ.", "VASP then ran HSE06 on five of the defect's structures and on the perfect cell, with the atoms held. Those are the states that were stable in r²SCAN or might become so, and the hybrid hasn't tested any other charge. The valence-band top is the perfect cell's highest level, moved by r²SCAN's step from its k-point to the true top, and the gap of 5.6 eV is HSE06's by our DFT code.", "Its levels in HSE06 aren't settled, since the study in r²SCAN, with self-interaction taken out, traps a hole on it, and the hybrid binds it less than that study does, and by under 0.6 eV if at all, on a structure from that study.", "Counting from the valence-band top, the study from r²SCAN's energies, in the same gap, has (+1/0) at 0.75 eV; (0/−1) at 5.37 eV; (−1/−2) at 5.48 eV. That study's energy at a charge of +1 isn't plain r²SCAN's, whose self-interaction tends to spread a carrier. The trapped hole's energy is taken from its orbital, as calculated in the same structure without that carrier.", "These further numbers aren't settled. By HSE06's own states, at +2, +1, 0, −1 and −2, (+2/+1) lies 0.08 eV above the valence-band top, (+1/0) lies 0.43 eV above the valence-band top, (0/−1) lies 0.18 eV below the conduction-band bottom and (−1/−2) lies 0.12 eV below the conduction-band bottom.", "The remaining notes are on the crystal's structure and ground state.", "The crystal lies 34 meV per atom above another structure of this formula, a measured one (COD 1513300) in space group Ia-3."]}, "run_times": {"this_property": ["Our DFT code, r²SCAN single point (15 atoms, 60 k-points): 8 s on 4 vCPUs (AMD EPYC).", "Our DFT code, HSE06 single point with band energies (15 atoms, 36 k-points, bands at 3 k-points): 51 s on 16 vCPUs (AMD EPYC).", "Our DFT code, r²SCAN single point with band energies (15 atoms, 108 k-points, bands at 4 k-points): 9 s on 4 vCPUs (AMD EPYC).", "Our DFT code, r²SCAN DFPT Γ-point phonons, permittivity and Born charges with their ground state (15 atoms, 60 k-points, further k-points of its own for the field's response): 31 s on 16 vCPUs (Intel Xeon).", "pydefect, finite-size charge corrections, 28 runs: 2 to 3 s each on 4 vCPUs, summing to 63 s.", "Its runs, timed or not, include those on the perfect crystal, and the semilocal search for the defect's structures."]}}